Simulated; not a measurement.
{"formula": "Cu2InAlSe3S", "space_group": "P1", "property": "electronic permittivity and Born charges", "method": {"name": "HSE06 perturbation theory, with the ions held, on the structure from r²SCAN", "program": "dft", "known_error": "In our tests of HSE06 on 19 crystals without moments, the electronic permittivity was typically 2% from the measured one, and at worst 35% too low."}, "notes": ["The indices and the reflectance, at normal incidence, hold well below the gap and above the vibrations, and the polarisability is by Clausius and Mossotti's relation. A single permittivity is a mean over directions, and the single index and the reflectance follow from the mean electronic permittivity. The principal indices are listed lowest first, and the birefringence is their spread.", "Tensors have x along a and y in the plane of a and b, and a Born tensor is that of the atom at its site's listed position, with a row for each direction of the field. An element's sites are numbered in the structure's order.", "The structure's stability wasn't tested in HSE06.", "The remaining notes are on the crystal's structure and ground state.", "r²SCAN puts Cu's and Ag's filled d levels too high, so such a compound's gap is typically 0.6 to 1.1 eV too narrow, and can close."], "caution": "Some of these results are doubtful; see the notes after them.", "values": {"electronic_permittivity": 6.85, "refractive_index": 2.62, "principal_refractive_indices": [2.604, 2.614, 2.634], "birefringence": 0.03, "reflectance_below_the_gap": 0.2, "electronic_polarisability_Å3_per_formula_unit": 28.0, "electronic_permittivity_tensor": [[6.85, 0.03, 0.03], [0.03, 6.88, 0.06], [0.03, 0.06, 6.82]], "born_charges_e": [{"site": "Cu1", "mean": 0.9, "tensor": [[0.94, -0.07, -0.07], [-0.01, 0.96, -0.02], [-0.05, -0.05, 0.78]]}, {"site": "Cu2", "mean": 0.88, "tensor": [[0.83, 0.1, 0.07], [0, 0.86, -0.02], [0.09, -0.06, 0.95]]}, {"site": "In", "mean": 2.9, "tensor": [[2.81, 0.06, 0.01], [-0.06, 2.83, 0], [-0.04, 0.02, 3.05]]}, {"site": "Al", "mean": 2.53, "tensor": [[2.47, -0.41, 0], [0.41, 2.48, 0.02], [0.01, 0.02, 2.64]]}, {"site": "Se1", "mean": -1.74, "tensor": [[-1.82, 0.16, -0.56], [-0.07, -1.59, -0.01], [-0.49, 0.09, -1.81]]}, {"site": "Se2", "mean": -1.75, "tensor": [[-1.84, 0.09, 0.6], [0, -1.6, -0.11], [0.51, -0.21, -1.82]]}, {"site": "Se3", "mean": -1.73, "tensor": [[-1.59, 0, -0.08], [-0.16, -1.86, -0.56], [-0.16, -0.48, -1.74]]}, {"site": "S", "mean": -1.97, "tensor": [[-1.8, 0.06, 0.03], [-0.11, -2.09, 0.7], [0.14, 0.66, -2.04]]}]}, "structure": {"cell": {"a": 5.62, "b": 5.626, "c": 6.855, "alpha": 113.94, "beta": 113.94, "gamma": 90.16}, "sites": [["Cu", "1a", 0, 0, 0], ["Cu", "1a", 0.2374, 0.7029, 0.472], ["In", "1a", 0.7251, 0.2295, 0.4848], ["Al", "1a", 0.4758, 0.473, 0.9921], ["Se", "1a", 0.1289, 0.624, 0.7517], ["Se", "1a", 0.5946, 0.0918, 0.7514], ["Se", "1a", 0.8626, 0.8275, 0.2236], ["S", "1a", 0.3441, 0.3604, 0.2231]], "relaxed_in": "r²SCAN", "starting_structure": "a calculated one from the Open Quantum Materials Database"}, "ground_state": {"method": "r²SCAN", "program": "dft", "energy_above_hull_meV_per_atom": 24, "magnetic_order": "none"}, "notes_on_the_results": {"notes": ["Where the gap without exact exchange is narrow or closed, as it is here, HSE06's electronic permittivity can be far off."]}, "run_times": {"this_property": ["HSE06 single point (8 atoms, 4×4×4 k-mesh): 32 s on 16 vCPUs (AMD EPYC).", "HSE06 DFPT permittivity and Born charges with their ground state (8 atoms, 4×4×4 k-mesh, 6×6×6 k-mesh for the field's response in a reduced basis, 8×8×8 k-mesh for the sum of the electric susceptibility, 18-point k-mesh for the exact exchange in that response): 20 min on 32 vCPUs (AMD EPYC).", "Together these used 11 vCPU-hours."]}}